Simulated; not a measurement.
{"formula": "Ac2ZnCrO6", "space_group": "P4/mmm", "property": "band gap", "method": {"name": "HSE06, without phonons or spin–orbit coupling, but for the values that name the coupling", "program": "dft", "known_error": "In our tests on 44 magnetic insulators of 3d metals, HSE06 missed the measured gap, mostly an edge of absorption, by 0.7 eV on average, and was usually too wide."}, "notes": ["Whether the gap is direct is judged in the zone of the magnetic cell, which is twice as large as the crystal's primitive cell and folds its bands.", "HSE06 can hold up moments and open a false gap in a compound that is really a metal, as many with one d electron or a mixed valence are.", "That is with the moments along c, and is only an estimate, since a magnet's band edges may be other states in the two methods.", "The remaining notes are on the crystal's structure and ground state.", "r²SCAN+U can choose the wrong magnetic order, or give one to a crystal that really has none."], "values": {"band_gap_eV": 1.76, "gap_type": "indirect", "least_direct_gap_eV": 1.95, "band_gap_with_spin_orbit_eV": 1.76, "sizes_of_the_largest_moments_within_atomic_spheres_μB": {"Cr": 1.65}}, "structure": {"cell": {"a": 5.593, "c": 3.964}, "sites": [["Zn", "1a", 0, 0, 0], ["Cr", "1c", 0.5, 0.5, 0], ["Ac", "2e", 0, 0.5, 0.5], ["O", "1b", 0, 0, 0.5], ["O", "1d", 0.5, 0.5, 0.5], ["O", "4j", 0.2634, 0.2634, 0]], "relaxed_in": "r²SCAN+U (U = 1 eV on Cr)", "starting_structure": "a calculated one from the Alexandria database"}, "ground_state": {"method": "r²SCAN+U", "program": "dft", "energy_above_hull_meV_per_atom": 21, "band_gap_eV": 0.41, "band_gap_with_spin_orbit_eV": 0.41, "magnetic_order": "antiferromagnetic"}, "notes_on_the_results": {"notes": ["Spin–orbit coupling doesn't change the gap in r²SCAN+U on this structure, and so is taken not to change HSE06's."]}, "run_times": {"this_property": ["HSE06 single point (20 atoms, 32 k-points, spin-polarised): 35 s on 16 vCPUs (Intel Xeon)."]}}